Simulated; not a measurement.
{"formula": "KAgPuSe3", "space_group": "Cmcm", "property": "refractive index and optical absorption", "method": {"name": "r²SCAN+rVV10 by independent particles, moved to HSE06's gap, without excitons, local fields, phonons or spin–orbit coupling", "program": "dft", "known_error": "We have no test on magnets, and in our tests on 54 other crystals with direct gaps over 1.2 eV, it missed the refractive index measured below the gap by 3% on average."}, "notes": ["Spin–orbit coupling, which is left out, splits a partly filled f shell, and may change the gap and this spectrum markedly.", "The onsets share the error of HSE06's gap. We have no test on such magnets, and in our tests on four magnetic dioxides of actinides HSE06 missed the measured gap by 0.3 eV on average.", "The remaining notes are on the crystal's structure and ground state.", "A partly filled 5f shell has several states in r²SCAN, and a calculation can end in one that is up to 0.1 eV per atom above the lowest, with another gap and another ranking of the magnetic orders.", "r²SCAN puts the filled 5f levels of plutonium too high and the empty ones too low, so the real gap may be much wider than r²SCAN's.", "r²SCAN+rVV10 can choose the wrong magnetic order, or give one to a crystal that really has none."], "caution": "Some of these results are doubtful; see the notes after them.", "values": {"refractive_index_at_long_wavelengths": 2.88, "electronic_permittivity": 8.31, "refractive_index_at_589_nm": 2.37, "refractive_index_at_589_nm_by_polarisation": {"along a": 2.38, "along b": 2.63, "along c": 2.33}, "birefringence_at_long_wavelengths": 0.685, "birefringence_at_589_nm": 0.296, "abbe_number": null, "onset_of_direct_absorption_at_1_per_μm_eV": 1.26, "onset_above_band_gap_eV": 0.32, "onset_of_direct_absorption_at_10_per_μm_eV": 1.47, "direct_absorption_at_589_nm_per_μm": 24, "efficiency_of_an_ideal_solar_cell_0.5_μm_thick_by_direct_absorption_percent": 22.4}, "structure": {"cell": {"a": 4.232, "b": 14.174, "c": 10.789}, "sites": [["K", "4c", 0, 0.2528, 0.25], ["Ag", "4c", 0, 0.5426, 0.25], ["Pu", "4a", 0, 0, 0], ["Se", "4c", 0, 0.9306, 0.25], ["Se", "8f", 0, 0.3688, 0.5416]], "relaxed_in": "r²SCAN+rVV10", "starting_structure": "a calculated one from the Open Quantum Materials Database"}, "ground_state": {"method": "r²SCAN+rVV10", "program": "dft", "energy_above_hull_meV_per_atom": 0, "magnetic_order": "antiferromagnetic"}, "notes_on_the_results": {"notes": ["Every transition is moved up by 0.70 eV, which makes the least direct gap 1.14 eV, as in HSE06. The band gap in HSE06 is 0.95 eV, and without phonons nothing is absorbed between the two.", "The transition across r²SCAN+rVV10's least direct gap is forbidden or nearly so: its Kane energy 2|p|²/m is under 0.01 eV. No transition at that point up to 3.0 eV higher has a mean Kane energy of 1 eV.", "Some polarisation reaches 1 per μm at 1.25 eV, and at 1.63 eV all of them do, a spread of 0.38 eV. By axis, it is first reached at 1.25 eV along a, 1.63 eV along b and 1.29 eV along c.", "Up to 8 eV, the mean ε₂, smoothed by 0.1 eV, has peaks of 8.3 at 1.8 eV, 5.5 at 4.3 eV, 6.1 at 5.2 eV and 7.3 at 6.0 eV.", "Light of 589 nm lies above the direct gap, so the index there is the real part of a complex one, which we haven't tested and which can change fast with the wavelength. The mean index doesn't rise from 656 nm to 486, where it is 2.89 and 2.32, so it has no Abbe number.", "Sunlight (AM1.5G) offers 51.0 mA/cm² above the band gap of 0.95 eV, of which a film 500 nm thick on a mirror, with no reflection at its front, absorbs 37.3 by direct transitions. With only the radiative loss of a perfect absorber with that gap, a film's efficiency would be 22.4%. That is as uncertain as the absorption near the edge.", "The shift exceeds the gap that it corrects, so the strength of the absorption near the edge is uncertain. Where that absorption is strong, the index is uncertain too, even at long wavelengths. In a magnet one shift for all transitions is crude, and those within an ion's own shell, which colour many such crystals, are missing. With Pu, spin–orbit coupling could lower the edge by anything from almost nothing to about 1.2 eV, and no value from this spectrum is corrected for that. If p, d or f levels of Pu form a band edge, spin–orbit coupling mixes them, which can brighten a weak or forbidden transition, though not one that parity forbids, and can shrink the spread between polarisations. r²SCAN+rVV10 misplaces the f levels of Pu, so the transitions from or to them are unreliable.", "The remaining notes are on the crystal's structure and ground state.", "The ground state's moments on plutonium are the spins alone, without the orbital moments that spin–orbit coupling brings. The real moments on plutonium, and their order, may be quite different, or they may vanish.", "The ground state's band edges weren't searched for again with spin–orbit coupling, so its gap with that may be too wide."]}, "run_times": {"this_property": ["HSE06 single point with band energies, 2 runs (24 atoms, 12 k-points, bands at 7 k-points, spin-polarised): 15 to 18 min each on 32 vCPUs (Intel Xeon).", "PBEsol+U single point, 2 runs (24 atoms, 6 k-points, spin-polarised): 34 s to 1.8 min each on 4 vCPUs (Intel Xeon).", "PBEsol+U search for the lowest filling of the orbitals (24 atoms, 6 k-points, spin-polarised, light settings): 4.6 min on 4 vCPUs (Intel Xeon).", "r²SCAN+rVV10 single point with independent-particle optics, 2 runs (24 atoms, 72 k-points, spin-polarised): 1.8 min (1 k-point for the optics, 79 empty bands) and 49 min (164 empty bands, k·p interpolation between the k-points) on 16 vCPUs (Intel Xeon).", "Together these used 32 vCPU-hours."]}}